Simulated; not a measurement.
{"formula": "Y2Pd3In5", "space_group": "Cmc2_1", "property": "plasma frequency and Fermi velocity", "method": {"name": "r²SCAN", "program": "The DFT code and BoltzTraP2 26.3.1", "known_error": "In our tests on 28 metals, its plasma frequencies missed the measured ones by 13% in the median and were mostly too high, most of all in the magnets Fe and FeSn, at 1.7 and 2.6 times the measured."}, "notes": ["BoltzTraP2 interpolated the bands from 651 irreducible k-points. The sums over the Fermi surface are at 300 K, without spin–orbit coupling. The plasma frequency is Drude's, unscreened. All electrons are taken to have one mean free path λ, which isn't calculated. Correlations that make electrons heavier are left out."], "values": {"plasma_frequency_eV": 3.41, "rms_fermi_velocity_1e5_m_per_s": 4.68, "resistivity_times_mean_free_path_1e-16_ohm_m2": 21.3, "lowest_plasma_frequency_eV": 1.91, "highest_plasma_frequency_eV": 4.84, "resistivity_times_mean_free_path_along_best_axis_1e-16_ohm_m2": 11.3, "resistivity_times_mean_free_path_along_worst_axis_1e-16_ohm_m2": 63.9}, "structure": {"cell": {"a": 4.51, "b": 26.491, "c": 7.195}, "sites": [["Y", "4a", 0, 0.0214, 0], ["Y", "4a", 0, 0.3253, 0.0742], ["Pd", "4a", 0, 0.1084, 0.7564], ["Pd", "4a", 0, 0.2732, 0.5842], ["Pd", "4a", 0, 0.4538, 0.7803], ["In", "4a", 0, 0.0983, 0.3702], ["In", "4a", 0, 0.2063, 0.8748], ["In", "4a", 0, 0.2087, 0.2869], ["In", "4a", 0, 0.3763, 0.5191], ["In", "4a", 0, 0.4476, 0.1699]], "relaxed_in": "r²SCAN", "starting_structure": "a calculated one from the Alexandria database"}, "ground_state": {"method": "r²SCAN", "program": "dft", "energy_above_hull_meV_per_atom": 15, "magnetic_order": "none"}, "notes_on_the_results": {"notes": ["The plasma frequency is 4.84 eV along a, 2.81 along c and 1.91 along b, with a root mean square of 3.41. On their own k-mesh, these sums have 0.44 states per eV and atom at the Fermi level.", "The resistivity times λ is 11.3 × 10⁻¹⁶ Ω m² along a, 26.8 along c and 63.9 along b, with a harmonic mean of 21.3."]}, "run_times": {"this_property": ["r²SCAN single point with band energies, 7 runs (20 atoms, 120 k-points): from 54 s (bands at 43 k-points) to 5.2 min (bands at 320 k-points) on 16 vCPUs, summing to 22 min.", "BoltzTraP2, band interpolation and Boltzmann transport, 4 runs (20 atoms): from 3 s (12 bands, 43 irreducible k-points) to 6 s (12 bands, 651 irreducible k-points) on 4 vCPUs (AMD EPYC), summing to 18 s.", "Together these used 5.9 vCPU-hours."]}}